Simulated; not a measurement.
{"formula": "TiV3O8", "space_group": "P1", "property": "magnetic ground state among collinear orders", "method": {"name": "r²SCAN+U (U = 1.4 eV on Ti and 1 eV on V)", "program": "dft", "known_error": "On oxides and halides with a U in our tests, it told rightly whether a magnet has a net moment or is an antiferromagnet in 158 of 184, missed measured ordered moments by 0.3 μB on average, and gave an order to 10 of 11 that really have none. Its competing phases and elements may have used one too. Put on one zero, their energies agreed within 0.13 meV per atom in nine of ten, but about one magnetic run in fifty ended in another state."}, "notes": ["The moments are spins alone, and a site's is that within a sphere whose radius is about 0.4 of its atom's shortest bond.", "A label such as V3 counts that element's sites, in the structure's order.", "A U can give moments to a compound with one d electron that really has none, as it does the metal SrVO₃, and VO₂, whose ions really pair.", "With a U, an order of the d orbitals can distort a crystal far more than it really does."], "caution": "Some of these results are doubtful; see the notes after them.", "structure": {"cell": {"a": 3.714, "b": 6.357, "c": 6.435, "alpha": 106.58, "beta": 90.34, "gamma": 106.38}, "sites": [["Ti", "1a", 0, 0, 0], ["V", "1a", 0.6229, 0.2362, 0.4536], ["V", "1a", 0.6591, 0.4167, 0.0373], ["V", "1a", 0.9659, 0.826, 0.4168], ["O", "1a", 0.0811, 0.1506, 0.379], ["O", "1a", 0.177, 0.3559, 0.0197], ["O", "1a", 0.459, 0.8956, 0.4206], ["O", "1a", 0.5468, 0.0936, 0.0658], ["O", "1a", 0.6798, 0.35, 0.7205], ["O", "1a", 0.7619, 0.5063, 0.3513], ["O", "1a", 0.8705, 0.7329, 0.0925], ["O", "1a", 0.9458, 0.8861, 0.72]], "relaxed_in": "r²SCAN+U (U = 1.4 eV on Ti and 1 eV on V)", "starting_structure": "a calculated one from the Materials Project"}, "values": {"magnetic_order": "ferromagnetic", "kind_of_order_is_decided_in_this_method": false, "net_moment_μB_per_formula_unit": 3.0, "magnetisation_T": 0.25, "site_moments_μB": {"Ti": 0.04, "V3": 0.8, "V2": 0.74, "V1": 0.75, "O6": -0.04, "O5": -0.11, "O3": -0.07, "O2": -0.08}, "list_of_orders": [{"order": "parallel spins", "energy_meV_per_magnetic_atom": 0}, {"order": "spins opposed in none of the V2–V3 pairs at 2.95 Å, all of the V1–V3 pairs at 2.98 Å, all at 3.16 Å, none of the V1–V2 pairs at 3.59 Å, none of the V1–V3 pairs at 3.68 Å and none of the V3–V3 pairs at 3.71 Å", "energy_meV_per_magnetic_atom": 1.0}, {"order": "spins opposed in none of the V2–V3 pairs at 2.95 Å, all of the V1–V3 pairs at 2.98 Å, none at 3.16 Å, none of the V1–V2 pairs at 3.59 Å, none of the V1–V3 pairs at 3.68 Å and all of the V3–V3 pairs at 3.71 Å", "energy_meV_per_magnetic_atom": 5.0}, {"order": "spins opposed in none of the V2–V3 pairs at 2.95 Å, all of the V1–V3 pairs at 2.98 Å, none at 3.16 Å, all of the V1–V2 pairs at 3.59 Å, all of the V1–V3 pairs at 3.68 Å and all of the V3–V3 pairs at 3.71 Å", "energy_meV_per_magnetic_atom": 26}]}, "ground_state": {"method": "r²SCAN+U", "program": "dft", "energy_above_hull_meV_per_atom": 22}, "notes_on_the_results": {"notes": ["By their coarse meshes of k-points, the list's energies can be several meV off.", "The crystal's relaxation began in space group Cm with 12 atoms in the primitive cell, and didn't keep that symmetry.", "The magnetic order is undecided, since the lowest states are too close to rank with confidence. One of them has opposed spins and no net moment, and the values are for another. The pairs that O bridges at over 140° are V–O–V at 3.59 to 3.71 Å (145 to 166°).", "This is the lowest state found from 34 collinear starts. The list's distances and energies, per V, are from rougher runs with fewer k-points, on the structure relaxed from parallel spins. With the two compared states relaxed and with the full k-points, the best other state lies 0.6 meV per V higher. The gap depends on the order: in r²SCAN+U and on the same k-points, another state, with opposed spins and no net moment, has a gap that is 0.24 eV wider. The list leaves out further states, from +5.5 up.", "The electrons with a U may settle in several states, and this is the lowest that a search found in this cell. The orbitals with a U have less symmetry than the starting structure, and the atoms were free to follow. A run that starts from free atoms' orbitals, with high parallel spins, ends instead in a metal. That lies 5 meV per atom above the lowest state that a search of the orbitals finds, with both on a starting guess that a learned potential had relaxed and DFT hadn't."]}}